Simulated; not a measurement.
{"formula": "C13H12F3IN2", "space_group": "P-1", "property": "effective masses", "method": {"name": "r²SCAN+rVV10 without spin–orbit coupling or phonons, as the bare bands' conductivity masses, averaged over each edge's carriers at 300 K", "program": "The DFT code and BoltzTraP2 26.3.1"}, "notes": ["A carrier's mass is the harmonic mean over directions.", "The distance to the next band is the least at one k-point, among the states within 0.1 eV of the edge.", "A density-of-states mass gives the effective density of states at 300 K, and can lie under the conductivity mass where a band isn't parabolic.", "Values are capped at 50 mₑ. A heavier mass is only rough, and the interpolation's noise can make it far too light.", "Coordinates of k are in the reciprocal axes of the conventional cell.", "The remaining notes are on the crystal's structure and ground state.", "In a crystal of molecules, the gap in r²SCAN+rVV10 was typically 35 to 45% narrower than by G₀W₀ in our tests."], "caution": "Some of these results are doubtful; see the notes after them.", "structure": {"cell": {"a": 7.228, "b": 9.194, "c": 10.394, "alpha": 73.44, "beta": 83.01, "gamma": 79.34}, "sites": [["C", "2i", -0.0034, 0.3697, 0.1903], ["C", "2i", 0.0215, 0.6861, 0.381], ["C", "2i", 0.0445, 0.1997, 0.8892], ["C", "2i", 0.0412, 0.0967, 0.2865], ["C", "2i", 0.0825, 0.7616, 0.7345], ["C", "2i", 0.1405, 0.763, 0.1482], ["C", "2i", 0.1709, 0.7072, 0.284], ["C", "2i", 0.1613, 0.2769, 0.6588], ["C", "2i", 0.1839, 0.3528, 0.1435], ["C", "2i", 0.1962, 0.219, 0.7931], ["C", "2i", 0.2269, 0.0938, 0.2356], ["C", "2i", 0.3403, 0.8903, 0.6112], ["C", "2i", 0.3868, 0.6047, 0.7075], ["H", "2i", -0.0074, -0.0099, 0.3412], ["H", "2i", 0.0712, 0.1547, 0.9948], ["H", "2i", 0.0863, 0.5166, 0.8309], ["H", "2i", 0.2449, 0.4533, 0.0848], ["H", "2i", 0.261, 0.9528, 0.5232], ["H", "2i", 0.3224, 0.9849, 0.2518], ["H", "2i", 0.3403, 0.1908, 0.822], ["H", "2i", 0.3418, 0.5312, 0.6549], ["H", "2i", 0.3369, 0.9677, 0.6748], ["H", "2i", 0.3892, 0.5448, 0.8147], ["H", "2i", 0.4861, 0.858, 0.5768], ["H", "2i", 0.4703, 0.3769, 0.3305], ["N", "2i", 0.2647, 0.7524, 0.6855], ["N", "2i", 0.3014, 0.2183, 0.1648], ["I", "2i", 0.3755, 0.7832, 0.0051], ["F", "2i", 0.0537, 0.6323, 0.511], ["F", "2i", 0.3034, 0.2979, 0.5628], ["F", "2i", 0.3451, 0.674, 0.3272]], "relaxed_in": "r²SCAN+rVV10", "starting_structure": "a measured one from the Crystallography Open Database"}, "values": {"electron_mass_mₑ": 11, "electron_masses_by_direction_mₑ": {"at 2° from [01−1]": 4.9, "at 10° from [111]": 27, "at 13° from the normal to the bc plane": 45}, "electron_density_of_states_mass_mₑ": 13, "effective_density_of_conduction_states_at_300_K_per_cm3": 1.2e+21, "conduction_bottom_at": "near k = (0.18, 0.37, −0.16)", "distance_to_the_next_conduction_band_eV": 0.0, "hole_mass_mₑ": 18, "hole_masses_by_direction_mₑ": {"at 12° from [01−1]": 10, "at 14° from a": 21, "at 7° from [1−1−1]": "over 50"}, "hole_density_of_states_mass_mₑ": 9.5, "effective_density_of_valence_states_at_300_K_per_cm3": 7.3e+20, "valence_top_at": "zone-boundary point k = (0.5, 0, 0)", "distance_to_the_next_valence_band_eV": 0.06}, "ground_state": {"method": "r²SCAN+rVV10", "program": "dft", "energy_above_hull_meV_per_atom": 329, "magnetic_order": "none"}, "notes_on_the_results": {"notes": ["Holes, whose edge lies at the zone-boundary point k = (0.5, 0, 0): 10.1 mₑ at 12° from [01−1], 21.0 at 14° from a and 51 at 7° from [1−1−1], with a harmonic mean of 18.0. Their density-of-states mass, with all bands and valleys, is 9.49 mₑ. At the edge's own wavevector, the next band lies 0.21 eV lower. Among the states within 0.1 eV of the edge, that vertical distance falls to about 0.06 eV.", "HSE06 puts the conduction bottom near k = (0.25, 0.5, 0), so the electrons' masses may differ from these."], "on_the_method": {"known_error": "We have no test on crystals of molecules or on bands as narrow as its electrons' and holes', whose masses depend strongly on the functional, and whose real carriers often hop as small polarons."}}, "run_times": {"this_property": ["r²SCAN+rVV10 single point with band energies, 6 runs (62 atoms, 18 k-points): from 12 s (bands at 1 k-point) to 90 s (bands at 299 k-points) on 16 vCPUs, summing to 4.5 min.", "BoltzTraP2, band interpolation and Boltzmann transport (62 atoms, 11 bands, 385 irreducible k-points): 4 s on 4 vCPUs (Intel Xeon).", "Together these used 72 vCPU-minutes."]}}